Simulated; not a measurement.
{"formula": "AlN", "crystal": "AlN", "space_group": "P6_3mc", "property": "how much a point defect lowers the lattice thermal conductivity", "of": {"defect": "V on Al's site", "site": "2b (0.3333, 0.6667, 0.0017)", "charge": 2, "unpaired_electrons": 0, "guest's_distance_from_that_site_in_r²SCAN_Å": 0.03, "masses_amu": {"V": 50.9, "Al": 27.0}, "1e20_per_cm3_as_percent_of_the_atoms": 0.1}, "series": ["Defects on Al's site in AlN, at a charge of +2, as scatterers of heat", "V on Al's site in AlN, at each charge, as a scatterer of heat", "V on Al's site in different crystals, at a charge of +2, as a scatterer of heat"], "method": {"programs": "VASP 6.6.1 for the forces, phono3py 4.13 for three-phonon scattering and the Boltzmann equation, FourPhonon 1.3 for four-phonon scattering, and our own scripts for the sum over the three lowest branches, isotope scattering (by Tamura's formula), relaxations, force constants and T-matrix", "steps": ["The defect's spin and starting structure were taken from a separate search of ours in VASP, among several structures. By that search's energies in r²SCAN, set against HSE06's band edges, this is its stable charge for Fermi levels from 0 to 1.76 eV above the valence-band top, in a gap of 5.6 eV.", "It was relaxed in r²SCAN in supercells of 72 and 192 sites, and from r²SCAN's structure in HSE06 and in PBEsol in 72, each at that method's own lattice constants, in a uniform background charge. Since one k-point can distort a defect in the small supercell, r²SCAN relaxed it there with 3 symmetric ones, and the force that one alone then leaves was taken out of the other two methods' relaxations. Its distances and stretching constants are given for the large supercell in r²SCAN, and for the small one in the other two.", "In each of those, force constants were calculated for the guest and its first neighbours, and for any far-moved or spin-bearing atoms and their neighbours, by moves of ±0.02 Å, with symmetry used for equivalent atoms. In r²SCAN's small supercell that was done for the nearest 18 atoms, out to about the second neighbours, and every method takes the outer ones' part from there. HSE06 and PBEsol take the change from the small supercell to the large one from r²SCAN. Further out, to about 9 Å, the change in the force constants comes from the defect's strain and the pure crystal's third-order constants.", "Each phonon's rate of scattering is the T-matrix's, which holds to all orders for one defect in an endless crystal (after Mingo and others, 2010). It's averaged over the defect's orientations, multiplied by the concentration, and added to the phonon's other rates. A rate that is given for a frequency is a weighted mean over the phonons within about 12% of it, each scaled to it as the fourth power (or within about 20% and as the square, for the pure crystal's). So near a sharp resonance it can be far from the rate at that very frequency. Mass and bonds interfere, so their separate parts don't add up to the whole. A resonance here is a frequency at which one scattering channel's phase shift rises through an odd multiple of π/2, where that channel scatters as strongly as it can. It may be sharp or very broad, and is counted only if the shift goes on by at least 0.1π before it falls back. The shifts are found with the crystal's spectrum smoothed over about 0.2% of its highest frequency, so a resonance that needs a sharper feature of that spectrum, such as a flat band's edge, isn't counted. In 200 tests on coarser grids of frequencies and wavevectors, 96% gave the same result within 3%. In the others the lowest resonance moved by up to 60%, or was found on only one grid.", "The pure crystal was relaxed in each method, at 0 K and with no thermal expansion. HSE06's was relaxed in r²SCAN with the hybrid's change in the forces and stress added, as found in a supercell of 72 atoms.", "Its harmonic force constants come from moving each atom by ±0.02 Å, in r²SCAN in a supercell of 192 atoms. HSE06's and PBEsol's are those, plus the method's own difference from r²SCAN in 72 atoms. Each supercell has one k-point, away from Γ, and a cutoff of 420 eV. The dipoles' long-range part has VASP's Born charges in PBEsol, and the electronic permittivity in r²SCAN from our DFT code. It's multiplied by 1.01 in HSE06 and 0.92 in PBEsol, as fitted to their distant force constants.", "Its third- and fourth-order constants were fitted to the forces in small, randomly shaken supercells, in r²SCAN and in PBEsol. HSE06 has no fit of its own. It takes r²SCAN's, with the third order multiplied by 0.99, the ratio of the two methods' cubic forces in one shaken supercell.", "The conductivity is the lattice's alone, with three-phonon, four-phonon and natural isotope scattering, and is a mean over directions unless one is named. Relaxation times were summed over a mesh of 10,625 wavevectors, except in the three lowest branches, which our own script summed over 6,000 distinct ones that crowd towards Γ. There the three- and four-phonon rates are interpolated, with the three-phonon ones near Γ calculated on meshes two and four times as fine. For longer waves than were calculated, both are taken to fall as the square of the frequency. What the full solution of the Boltzmann equation adds to the relaxation times' result was taken from a mesh of 2,025 wavevectors, and the tunnelling between branches was added."], "known_error": "This method missed our pass mark against measurements at 300 K. For 11 impurities that give few free carriers, r²SCAN's added thermal resistivity is typically off by a factor of 1.6, either way, where the mark was 1.5. The worst three are off by 2.5 to 3, and the conductivity itself typically by 22%. Of 21 pairs of their samples that differ clearly, 15 are in the right order. A twelfth impurity gave no result. It's much worse for dopants that give free carriers. For five in Si, 3C-SiC and GaN, the measured added resistivity is typically four times r²SCAN's, and can be far more, probably because the carriers' own scattering is left out. So these values aren't those of a crystal with that many free carriers. The change in the force constants is cut off beyond the nearest atoms, in every method alike. Against r²SCAN's own forces for a frozen sound wave, on ten dopants, that put the bonds' part of the scattering off by about 10% in the middle of the acoustic band, and by a typical factor of 1.5 (2.7 at worst) at the lowest frequencies tested, either way. Against published calculations of 12 defects, r²SCAN's added resistivity is within 40% for nine. For three shallow dopants it's about two to four times smaller than theirs, which we haven't explained."}, "results": {"r²SCAN": {"mean_conductivity_at_300_K_without_free_carriers_W_per_m_K": {"pure": 339, "1e17 per cm³": 339, "1e18 per cm³": 336, "1e19 per cm³": 313, "1e20 per cm³": 208, "1e21 per cm³": 82.2}, "defects_per_cm3_that_lower_it_by": {"a tenth": 1.4e+19, "half": 1.8e+20}, "with_1e20_defects_per_cm3": {"fall_at_300_K_percent": 39, "added_thermal_resistivity_at_300_K_m_K_per_kW": 1.9, "conductivity_at_300_K_with_part_of_the_scattering_W_per_m_K": {"the change of mass alone": 241, "the change of the bonds alone": 252}, "other_conductivities_W_per_m_K": {"across c, at 300 K": {"pure": 347, "with_defects": 214}, "along c, at 300 K": {"pure": 324, "with_defects": 196}, "at 200 K": {"pure": 724, "with_defects": 337}, "at 400 K": {"pure": 219, "with_defects": 152}, "at 600 K": {"pure": 129, "with_defects": 101}, "with boundaries that limit free paths to 20 nm, at 300 K": {"pure": 36.8, "with_defects": 29.7}, "with boundaries that limit free paths to 100 nm, at 300 K": {"pure": 103, "with_defects": 67.2}, "with boundaries that limit free paths to 1000 nm, at 300 K": {"pure": 227, "with_defects": 130}}, "below_which_half_of_the_heat_is_carried_by_relaxation_times_at_300_K": {"frequency_THz": {"pure": 5.4}, "free_path_nm": {"pure": 280}}, "mean_scattering_rates_of_phonons_at_300_K_per_ns": {"2 THz": {"by_the_defects": 0.26, "by_their_mass_alone": 0.097, "by_their_bonds_alone": 0.15, "in_the_pure_crystal": 3.2}, "3 THz": {"by_the_defects": 1.4, "by_their_mass_alone": 0.57, "by_their_bonds_alone": 0.72, "in_the_pure_crystal": 7.0}, "4 THz": {"by_the_defects": 4.8, "by_their_mass_alone": 2.3, "by_their_bonds_alone": 2.1, "in_the_pure_crystal": 13}, "6 THz": {"by_the_defects": 39, "by_their_mass_alone": 31, "by_their_bonds_alone": 9.9, "in_the_pure_crystal": 32}, "8 THz": {"by_the_defects": 72, "by_their_mass_alone": 47, "by_their_bonds_alone": 44, "in_the_pure_crystal": 63}, "12 THz": {"by_the_defects": 110, "by_their_mass_alone": 36, "by_their_bonds_alone": 80, "in_the_pure_crystal": 150}}}, "lowest_resonance": "none up to 13 THz, below which over 90% of the pure crystal's heat is carried", "the_guest's_neighbours": [{"to": "3 N", "distance_Å": 1.83, "stretching_constant_eV_per_Å2": 16.4}, {"to": "1 N", "distance_Å": 1.83, "stretching_constant_eV_per_Å2": 15.4}], "Al's_neighbours_in_the_pure_crystal": [{"to": "3 N", "distance_Å": 1.89, "stretching_constant_eV_per_Å2": 9.0}, {"to": "1 N", "distance_Å": 1.9, "stretching_constant_eV_per_Å2": 8.2}], "principal_stiffnesses_against_moving_that_atom_alone_eV_per_Å2": {"V": [33.0, 38.6, 38.6], "Al in the pure crystal": [20.8, 23.0, 23.0]}}, "HSE06": {"mean_conductivity_at_300_K_without_free_carriers_W_per_m_K": {"pure": 334, "1e17 per cm³": 334, "1e18 per cm³": 332, "1e19 per cm³": 309, "1e20 per cm³": 206, "1e21 per cm³": 81.3}, "defects_per_cm3_that_lower_it_by": {"a tenth": 1.4e+19, "half": 1.9e+20}, "with_1e20_defects_per_cm3": {"fall_at_300_K_percent": 38, "added_thermal_resistivity_at_300_K_m_K_per_kW": 1.9, "conductivity_at_300_K_with_part_of_the_scattering_W_per_m_K": {"the change of mass alone": 238, "the change of the bonds alone": 247}, "other_conductivities_W_per_m_K": {"across c, at 300 K": {"pure": 342, "with_defects": 211}, "along c, at 300 K": {"pure": 320, "with_defects": 196}, "at 200 K": {"pure": 712, "with_defects": 332}, "at 400 K": {"pure": 216, "with_defects": 151}, "at 600 K": {"pure": 127, "with_defects": 100}, "with boundaries that limit free paths to 20 nm, at 300 K": {"pure": 36.8, "with_defects": 29.7}, "with boundaries that limit free paths to 100 nm, at 300 K": {"pure": 102, "with_defects": 66.9}, "with boundaries that limit free paths to 1000 nm, at 300 K": {"pure": 224, "with_defects": 129}}, "below_which_half_of_the_heat_is_carried_by_relaxation_times_at_300_K": {"frequency_THz": {"pure": 5.3}, "free_path_nm": {"pure": 280}}, "mean_scattering_rates_of_phonons_at_300_K_per_ns": {"2 THz": {"by_the_defects": 0.26, "by_their_mass_alone": 0.1, "by_their_bonds_alone": 0.15, "in_the_pure_crystal": 3.3}, "3 THz": {"by_the_defects": 1.4, "by_their_mass_alone": 0.59, "by_their_bonds_alone": 0.72, "in_the_pure_crystal": 7.1}, "4 THz": {"by_the_defects": 4.9, "by_their_mass_alone": 2.4, "by_their_bonds_alone": 2.2, "in_the_pure_crystal": 14}, "6 THz": {"by_the_defects": 39, "by_their_mass_alone": 32, "by_their_bonds_alone": 11, "in_the_pure_crystal": 32}, "8 THz": {"by_the_defects": 70, "by_their_mass_alone": 46, "by_their_bonds_alone": 44, "in_the_pure_crystal": 65}, "12 THz": {"by_the_defects": 120, "by_their_mass_alone": 36, "by_their_bonds_alone": 90, "in_the_pure_crystal": 150}}}, "lowest_resonance": "none up to 13 THz, below which over 90% of the pure crystal's heat is carried", "the_guest's_neighbours": [{"to": "4 N", "distance_Å": 1.82, "stretching_constant_eV_per_Å2": 16.0}], "Al's_neighbours_in_the_pure_crystal": [{"to": "3 N", "distance_Å": 1.89, "stretching_constant_eV_per_Å2": 8.8}, {"to": "1 N", "distance_Å": 1.9, "stretching_constant_eV_per_Å2": 7.9}], "principal_stiffnesses_against_moving_that_atom_alone_eV_per_Å2": {"V": [34.0, 39.6, 39.6], "Al in the pure crystal": [20.6, 22.8, 22.8]}}, "PBEsol": {"mean_conductivity_at_300_K_without_free_carriers_W_per_m_K": {"pure": 308, "1e17 per cm³": 308, "1e18 per cm³": 306, "1e19 per cm³": 285, "1e20 per cm³": 188, "1e21 per cm³": 72.2}, "defects_per_cm3_that_lower_it_by": {"a tenth": 1.4e+19, "half": 1.8e+20}, "with_1e20_defects_per_cm3": {"fall_at_300_K_percent": 39, "added_thermal_resistivity_at_300_K_m_K_per_kW": 2.1, "conductivity_at_300_K_with_part_of_the_scattering_W_per_m_K": {"the change of mass alone": 220, "the change of the bonds alone": 224}, "other_conductivities_W_per_m_K": {"across c, at 300 K": {"pure": 314, "with_defects": 193}, "along c, at 300 K": {"pure": 297, "with_defects": 179}, "at 200 K": {"pure": 644, "with_defects": 295}, "at 400 K": {"pure": 201, "with_defects": 139}, "at 600 K": {"pure": 118, "with_defects": 93.0}, "with boundaries that limit free paths to 20 nm, at 300 K": {"pure": 35.5, "with_defects": 28.7}, "with boundaries that limit free paths to 100 nm, at 300 K": {"pure": 97.6, "with_defects": 64.1}, "with boundaries that limit free paths to 1000 nm, at 300 K": {"pure": 211, "with_defects": 121}}, "below_which_half_of_the_heat_is_carried_by_relaxation_times_at_300_K": {"frequency_THz": {"pure": 5.2}, "free_path_nm": {"pure": 260}}, "mean_scattering_rates_of_phonons_at_300_K_per_ns": {"2 THz": {"by_the_defects": 0.34, "by_their_mass_alone": 0.12, "by_their_bonds_alone": 0.21, "in_the_pure_crystal": 3.7}, "3 THz": {"by_the_defects": 1.8, "by_their_mass_alone": 0.7, "by_their_bonds_alone": 1.0, "in_the_pure_crystal": 7.8}, "4 THz": {"by_the_defects": 6.3, "by_their_mass_alone": 2.9, "by_their_bonds_alone": 2.9, "in_the_pure_crystal": 15}, "6 THz": {"by_the_defects": 50, "by_their_mass_alone": 43, "by_their_bonds_alone": 15, "in_the_pure_crystal": 36}, "8 THz": {"by_the_defects": 69, "by_their_mass_alone": 40, "by_their_bonds_alone": 47, "in_the_pure_crystal": 70}, "12 THz": {"by_the_defects": 130, "by_their_mass_alone": 32, "by_their_bonds_alone": 90, "in_the_pure_crystal": 180}}}, "lowest_resonance": "none up to 12 THz, below which over 90% of the pure crystal's heat is carried", "the_guest's_neighbours": [{"to": "1 N", "distance_Å": 1.83, "stretching_constant_eV_per_Å2": 14.9}, {"to": "3 N", "distance_Å": 1.83, "stretching_constant_eV_per_Å2": 16.0}], "Al's_neighbours_in_the_pure_crystal": [{"to": "3 N", "distance_Å": 1.89, "stretching_constant_eV_per_Å2": 8.8}, {"to": "1 N", "distance_Å": 1.9, "stretching_constant_eV_per_Å2": 7.9}], "principal_stiffnesses_against_moving_that_atom_alone_eV_per_Å2": {"V": [31.4, 37.2, 37.2], "Al in the pure crystal": [19.6, 21.8, 21.8]}}}, "agreement": "At 300 K, 1e20 of these defects per cm³ lower the mean conductivity by 39% in r²SCAN, 38% in HSE06 and 39% in PBEsol. So the methods agree closely on the added resistivity, whose largest value is 1.12 times the smallest. Beside that of the Al that it replaces, the guest's mean stiffness is 65% higher in r²SCAN, 71% higher in HSE06 and 67% higher in PBEsol. In every method the changes of mass and of the bonds scatter about equally. None of them has a resonance in the range that was searched.", "structure": {"host": {"cell_in_Å": {"r²SCAN": {"a": 3.105, "c": 4.976}, "HSE06": {"a": 3.104, "c": 4.975}, "PBEsol": {"a": 3.113, "c": 4.982}}, "sites_in_r²SCAN": [["Al", "2b", 0.3333, 0.6667, 0.0017], ["N", "2b", 0.3333, 0.6667, 0.3833]], "starting_structure": "a measured one from the Crystallography Open Database"}, "the_guest's_place_in_r²SCAN_as_fractions_of_the_cell": [0.333, 0.667, 0.996], "nearby_atoms_in_r²SCAN_in_Å_from_the_guest_with_x_along_a_and_y_in_the_plane_of_a_and_b": [["V", 0.0, 0.0, 0.0], ["N", 0.0, 0.0, 1.83], ["N", 1.51, -0.87, -0.55], ["N", 0.0, 1.75, -0.55], ["N", -1.51, -0.87, -0.55], ["N", 0.0, 0.0, -3.04], ["Al", 1.56, -0.9, -2.53], ["Al", 0.0, 1.8, -2.53], ["Al", -1.56, -0.9, -2.53], ["Al", 1.6, -0.92, 2.53], ["Al", 0.0, 1.85, 2.53], ["Al", -1.6, -0.92, 2.53], ["Al", -1.6, 2.72, 0.04], ["Al", 1.55, -2.75, 0.04], ["Al", 3.15, 0.03, 0.04], ["Al", -3.15, 0.03, 0.04], ["Al", -1.55, -2.75, 0.04], ["Al", 1.6, 2.72, 0.04]]}, "notes": {"on all the methods": ["These values are for this defect alone, spread at random, with no clusters or precipitates. The higher concentrations may be far more than the crystal can dissolve.", "A charged defect comes with free carriers or with other defects that balance its charge, and their own scattering is left out, as is any heat that carriers conduct. For a shallow dopant, the free carriers can scatter more than the dopant does.", "The charge's pull on the ions is included only within the supercell. In 16 tests in r²SCAN, carrying it on to 11 Å by Coulomb's law typically raised the added resistivity by about 10% (from −4 to +21%), so it's probably a little low here, unless other charges screen that pull. The rates at the lowest frequencies typically rose by half, and at most nearly threefold, while some others fell. In 56 more tests it moved the lowest resonance by over 10% in about a tenth, and at most by a factor of two.", "Spin–orbit coupling is left out.", "In r²SCAN, the added resistivity at 1e20 per cm³ changes by 1.6% without the finest mesh of wavevectors, by relaxation times, and by 12% if the second neighbours' own force constants come from the strain alone.", "The pure crystal's own force constants and scattering rates were calculated once beforehand, in 203 core-hours, which the runs below leave out.", "VASP prints its BRMIX warning once in a charged cell's first, rough run, since that starts from neutral atoms' density. That one is harmless."]}, "run_times": ["r²SCAN relaxation in VASP, 2 runs (72 to 192 atoms): 518 to 1,161 s each on 32 vCPUs (AMD EPYC).", "r²SCAN relaxation in VASP (72 atoms): 63 s on 16 vCPUs (Intel Xeon).", "r²SCAN force constants in VASP (72 atoms): 2,641 s on 16 vCPUs (AMD EPYC).", "the change in the force constants, and the supercell's stability, 4 runs: 2 s each on 4 vCPUs (AMD EPYC).", "r²SCAN force constants in VASP, 2 runs (192 atoms): 2,007 to 2,456 s each on 32 vCPUs (AMD EPYC, Intel Xeon).", "the T-matrix, and the Boltzmann equation in phono3py, 3 runs: 179 to 334 s each on 16 vCPUs (AMD EPYC, Intel Xeon).", "the scattering's phase shifts, for any resonances, 3 runs: 69 to 90 s each on 16 vCPUs (AMD EPYC).", "HSE06 relaxation in VASP (72 atoms): 366 s on 16 vCPUs (Intel Xeon).", "HSE06 force constants in VASP (72 atoms): 1,094 s on 16 vCPUs (Intel Xeon).", "PBEsol relaxation in VASP (72 atoms): 85 s on 16 vCPUs (AMD EPYC).", "PBEsol force constants in VASP (72 atoms): 398 s on 16 vCPUs (AMD EPYC)."]}